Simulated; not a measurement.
{"formula": "Cs2Al2Sb2O7", "space_group": "P-3m1", "property": "infrared spectrum", "method": {"name": "r²SCAN, from the harmonic vibrations at Γ and the Born charges", "program": "dft", "known_error": "In our tests of r²SCAN on 200 measured infrared and Raman lines of 41 crystals, half of the frequencies were within 1.6% and nine in ten within 7%, soft ones worst, but no intensity was compared with a measurement."}, "notes": ["By symmetry, the optical modes are 5A1g + 6Eg, seen in Raman spectra alone; 5A2u + 6Eu, seen in infrared spectra alone; and A1u + A2g, seen in neither.", "Only a few kinds of bond are examined in naming a mode's motion, so it may also stretch others.", "The lines are at their harmonic, transverse frequencies. Stability away from Γ wasn't calculated. Intensities are areas, averaged over directions and for a mole of the formula as it's written. A relative one has the largest as 100, and is null where symmetry forbids the line. Brackets give the direction of the field that is absorbed. Only the main shares of the kinetic energy are given.", "The values leave out spin–orbit coupling.", "The remaining notes are on the crystal's structure and ground state.", "The gap in r²SCAN is typically 20 to 30% too narrow, by our tests."], "values": {"infrared_active_lines": 11, "strongest_line_cm-1": 710, "its_intensity_km_per_mol": 4234, "total_intensity_km_per_mol": 7169, "highest_polar_longitudinal_frequency_cm-1": 1036, "lines": [{"frequency_cm-1": 45, "symmetry": "Eg", "relative_intensity": null, "raman_active": true, "kinetic_energy": "Sb 59%, Cs 19%, O 16%"}, {"frequency_cm-1": 73, "symmetry": "A1g", "relative_intensity": null, "raman_active": true, "kinetic_energy": "Cs 97%"}, {"frequency_cm-1": 81, "symmetry": "Eu (⊥ c)", "relative_intensity": 1, "raman_active": false, "kinetic_energy": "Cs 59%, Sb 31%"}, {"frequency_cm-1": 87, "symmetry": "A2u (∥ c)", "relative_intensity": 1, "raman_active": false, "kinetic_energy": "Cs 61%, Sb 22%"}, {"frequency_cm-1": 94, "symmetry": "Eg", "relative_intensity": null, "raman_active": true, "kinetic_energy": "Cs 81%, Sb 15%"}, {"frequency_cm-1": 106, "symmetry": "Eu (⊥ c)", "relative_intensity": 4, "raman_active": false, "kinetic_energy": "O 79%", "motion": "bends Al₂O₇ groups"}, {"frequency_cm-1": 123, "symmetry": "A1g", "relative_intensity": null, "raman_active": true, "kinetic_energy": "Sb 83%"}, {"frequency_cm-1": 141, "symmetry": "A1u", "relative_intensity": null, "raman_active": false, "kinetic_energy": "O 100%", "motion": "bends Al₂O₇ groups"}, {"frequency_cm-1": 141, "symmetry": "A2g", "relative_intensity": null, "raman_active": false, "kinetic_energy": "O 100%", "motion": "turns Al₂O₇ groups"}, {"frequency_cm-1": 231, "symmetry": "A2u (∥ c)", "relative_intensity": 0, "raman_active": false, "kinetic_energy": "Al 47%, Sb 31%, O 22%"}, {"frequency_cm-1": 233, "symmetry": "Eg", "relative_intensity": null, "raman_active": true, "kinetic_energy": "O 74%", "motion": "bends Al₂O₇ groups"}, {"frequency_cm-1": 262, "symmetry": "Eu (⊥ c)", "relative_intensity": 3, "raman_active": false, "kinetic_energy": "O 89%", "motion": "bends Al₂O₇ groups"}, {"frequency_cm-1": 346, "symmetry": "Eg", "relative_intensity": null, "raman_active": true, "kinetic_energy": "O 81%, Al 18%", "motion": "bends Al₂O₇ groups"}, {"frequency_cm-1": 369, "symmetry": "Eu (⊥ c)", "relative_intensity": 27, "raman_active": false, "kinetic_energy": "O 83%, Al 17%", "motion": "bends Al₂O₇ groups"}, {"frequency_cm-1": 426, "symmetry": "A1g", "relative_intensity": null, "raman_active": true, "kinetic_energy": "O 54%, Al 37%", "motion": "stretches Al–O symmetrically"}, {"frequency_cm-1": 510, "symmetry": "Eg", "relative_intensity": null, "raman_active": true, "kinetic_energy": "O 53%, Al 35%"}, {"frequency_cm-1": 514, "symmetry": "Eu (⊥ c)", "relative_intensity": 0, "raman_active": false, "kinetic_energy": "O 53%, Al 35%", "motion": "bends Al₂O₇ groups"}, {"frequency_cm-1": 531, "symmetry": "A2u (∥ c)", "relative_intensity": 20, "raman_active": false, "kinetic_energy": "O 74%, Al 17%", "motion": "bends Al₂O₇ groups"}, {"frequency_cm-1": 665, "symmetry": "A1g", "relative_intensity": null, "raman_active": true, "kinetic_energy": "Al 55%, O 41%", "motion": "stretches Al–O symmetrically"}, {"frequency_cm-1": 710, "symmetry": "Eu (⊥ c)", "relative_intensity": 100, "raman_active": false, "kinetic_energy": "O 73%, Al 25%", "motion": "stretches Al–O antisymmetrically"}, {"frequency_cm-1": 710, "symmetry": "Eg", "relative_intensity": null, "raman_active": true, "kinetic_energy": "O 73%, Al 26%", "motion": "stretches Al–O antisymmetrically"}, {"frequency_cm-1": 796, "symmetry": "A2u (∥ c)", "relative_intensity": 0, "raman_active": false, "kinetic_energy": "O 95%", "motion": "stretches Al–O symmetrically"}, {"frequency_cm-1": 809, "symmetry": "A1g", "relative_intensity": null, "raman_active": true, "kinetic_energy": "O 90%", "motion": "stretches Al–O symmetrically"}, {"frequency_cm-1": 1018, "symmetry": "A2u (∥ c)", "relative_intensity": 12, "raman_active": false, "kinetic_energy": "O 80%, Al 20%", "motion": "stretches Al–O antisymmetrically"}]}, "structure": {"cell": {"a": 5.726, "c": 8.96}, "sites": [["Cs", "2d", "1/3", "2/3", 0.4024], ["Al", "2c", 0, 0, 0.1906], ["Sb", "2d", "1/3", "2/3", 0.8546], ["O", "1a", 0, 0, 0], ["O", "6i", 0.1671, 0.8329, 0.7372]], "relaxed_in": "r²SCAN", "starting_structure": "a calculated one from the Materials Project"}, "ground_state": {"method": "r²SCAN", "program": "dft", "energy_above_hull_meV_per_atom": 0, "magnetic_order": "none"}, "notes_on_the_results": {"notes": ["The Born charges, as means over directions and each element's atoms, are 1.36 for Cs, 2.75 for Al, 2.44 for Sb and −1.87 for O. A line's dipole needn't follow from the mean Born charges, since their principal values run from 1.99 to 3.13 for Al and from −2.92 to −1.29 for O."]}, "run_times": {"this_property": ["r²SCAN DFPT Γ-point phonons, permittivity and Born charges with their ground state (13 atoms, 48 k-points, further k-points of its own for the field's response): 22 s on 16 vCPUs (AMD EPYC)."]}}